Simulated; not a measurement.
{"formula": "Ca2Al3Si4", "space_group": "Cmc2_1", "property": "orbital make-up of the electronic states", "method": {"name": "r²SCAN, with Löwdin's projections of the states", "program": "our DFT code", "known_error": "In our tests on 61 crystals, our DFT code and VASP agreed within 0.05 eV on a centre and 1 point on a share nine times in ten, but another choice of orbitals often changes a share by 10 to 60% of itself, and typically moves a centre by 0.1 eV, or by 0.3 for an early metal's d and 0.7 for a metal's p."}, "notes": ["Our DFT code projects the states on free atoms' orbitals, made orthogonal by Löwdin's method, and our own script averages over energy, so counts and shares are approximate.", "A shell's centre is the mean energy of the middle 80% of its filled states, over all its element's atoms, and its marks are the means around their 10% and 90% points. Its count includes its share of the bonds, so a formally empty shell has one too.", "Energies are from the Fermi level, and states are counted down to −17 eV. A shell may have gaps between its marks, so its centre is a mean and needn't be a level. Weight in a distant band can pull a mark far out, and the centre too.", "Densities of states are of both spins, and are converged to about 5%, except beside narrow peaks and in dips. Those at the Fermi level are averaged over about 0.1 eV, so beside a steep edge they take in its tail.", "The rest of the states lies in shells that aren't named, such as most elements' outer s, or in no orbital, as between the atoms. Most metals' empty p shells aren't projected on, so their neighbours' counts and shares take in part of that weight.", "The empty d shell of Ca is projected on for the shares, and not for the counts.", "The d shell of Ca is wide enough to take in part of the neighbours' states, so its weight at the Fermi level can be too high."], "structure": {"cell": {"a": 5.743, "b": 14.795, "c": 7.904}, "sites": [["Ca", "4a", 0, 0.1386, 0], ["Ca", "4a", 0, 0.352, 0.1853], ["Al", "4a", 0, 0.0701, 0.592], ["Al", "4a", 0, 0.2556, 0.5592], ["Al", "4a", 0, 0.4462, 0.5367], ["Si", "8b", 0.2155, 0.3119, 0.8295], ["Si", "8b", 0.2327, 0.0244, 0.3105]], "relaxed_in": "r²SCAN", "starting_structure": "a measured one from the Crystallography Open Database"}, "values": {"filled_shells": {"Al 3p": {"electrons_per_atom": 2.2, "centre_eV": -4.24, "lower_mark_eV": -9.8, "upper_mark_eV": -0.9}, "Si 3p": {"electrons_per_atom": 3.0, "centre_eV": -3.99, "lower_mark_eV": -8.3, "upper_mark_eV": -1.2}}, "states_at_the_fermi_level_per_eV_per_atom": 0.34, "mean_states_per_eV_per_atom_in_ranges_from_the_fermi_level": {"−1.5 to 0 eV": 0.3, "−0.3 to 0 eV": 0.28, "0 to 0.3 eV": 0.37, "0 to 1.5 eV": 0.46}, "shares_at_the_fermi_level_percent": {"Si 3p": 31, "Al 3p": 25, "Ca 3d": 16, "the rest": 28}, "states_at_the_fermi_level_per_eV_per_atom_of_its_element": {"Ca 3d": 0.24, "Al 3p": 0.26, "Si 3p": 0.23}}, "ground_state": {"method": "r²SCAN", "program": "our DFT code", "energy_above_hull_meV_per_atom": 194, "magnetic_order": "none"}, "notes_on_the_results": {"notes": ["Within 1.5 eV of the Fermi level the density of states, per eV and atom and averaged over about 0.1 eV, is highest (0.65) at the upper end of that range. Within 1.5 eV of the Fermi level it is lowest (0.25) at −0.40 eV."]}, "run_times": {"this_property": ["Our DFT code, r²SCAN single point with density of states, 2 runs (18 atoms, 245 k-points, 1,296-point k-mesh for the density of states): 56 to 66 s each on 16 vCPUs (AMD EPYC).", "Of these, the runs added for the analysis of the shells (methods run: r²SCAN) used 18 vCPU-minutes.", "Of these, the runs added for the analysis of the Fermi level (methods run: r²SCAN) used 15 vCPU-minutes.", "A calculation may also rest on runs that weren't added for it."]}}